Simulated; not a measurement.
{"formula": "CsRb3Cd2Ge2", "space_group": "Pm", "property": "electric field gradients and quadrupole couplings", "method": {"name": "r²SCAN", "program": "dft", "known_error": "In our tests on 74 crystals, 83 quadrupole couplings of various elements lay typically 10% from the measured ones, and within 25% four times in five, though small ones can be far off."}, "notes": ["The gradients are for atoms at rest. Vzz is the tensor's principal value of largest size. A coupling is the size of eQVzz/h, for the isotope's tabulated quadrupole moment Q (Stone, IAEA, INDC(NDS)-0833, 2021). A site's number counts its element's sites in the structure's order."], "caution": "The crystal's structure or ground state is in some doubt; see the notes after the results.", "values": {"sites": {"Cs": {"Vzz_1e21_V_per_m2": -5.02, "asymmetry": 0.16, "isotope": "133Cs", "quadrupole_coupling_size_MHz": 0.416, "highest_NQR_line_MHz": 0.089}, "Rb1": {"Vzz_1e21_V_per_m2": -2.67, "asymmetry": 0.26, "Vzz_axis": "along its bonds to Cs and Ge", "isotope": "87Rb", "quadrupole_coupling_size_MHz": 8.62, "highest_NQR_line_MHz": 4.36}, "Rb2": {"Vzz_1e21_V_per_m2": -2.78, "asymmetry": 0.23, "Vzz_axis": "along its bonds to Ge and Rb", "isotope": "87Rb", "quadrupole_coupling_size_MHz": 8.98, "highest_NQR_line_MHz": 4.53}, "Rb3": {"Vzz_1e21_V_per_m2": -2.28, "asymmetry": 0.26, "Vzz_axis": "along its bonds to Ge and Rb", "isotope": "87Rb", "quadrupole_coupling_size_MHz": 7.36, "highest_NQR_line_MHz": 3.72}, "Cd": {"Vzz_1e21_V_per_m2": -26.3, "asymmetry": 0.25}, "Ge1": {"Vzz_1e21_V_per_m2": -2.95, "asymmetry": 0.76, "isotope": "73Ge", "quadrupole_coupling_size_MHz": 14.0, "highest_NQR_line_MHz": 2.22}, "Ge2": {"Vzz_1e21_V_per_m2": 2.35, "asymmetry": 0.26, "isotope": "73Ge", "quadrupole_coupling_size_MHz": 11.1, "highest_NQR_line_MHz": 1.85}}}, "structure": {"cell": {"a": 6.918, "b": 6.567, "c": 7.076, "beta": 106.6}, "sites": [["Cs", "1a", 0, 0, 0], ["Rb", "1a", 0.3407, 0, 0.6669], ["Rb", "1b", 0.0689, 0.5, 0.3781], ["Rb", "1b", 0.7264, 0.5, 0.7112], ["Cd", "2c", 0.5376, 0.25, 0.1903], ["Ge", "1a", 0.7667, 0, 0.4426], ["Ge", "1b", 0.2989, 0.5, 0.9456]], "relaxed_in": "r²SCAN", "starting_structure": "a calculated one from the Open Quantum Materials Database"}, "ground_state": {"method": "r²SCAN", "program": "dft", "energy_above_hull_meV_per_atom": 3, "magnetic_order": "none"}, "notes_on_the_results": {"notes": ["The remaining notes are on the crystal's structure and ground state.", "In r²SCAN, a gap as narrow as this crystal's is often half the real one, or less."]}, "run_times": {"this_property": ["r²SCAN single point with electric field gradients (8 atoms, 150 k-points): 49 s on 4 vCPUs (Intel Xeon)."]}}